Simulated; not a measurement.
{"formula": "MgCoSb", "space_group": "P4/nmm", "property": "electric field gradients and quadrupole couplings", "method": {"name": "r²SCAN", "program": "dft", "known_error": "In our tests on 74 crystals, none a known magnet or with a U, 83 quadrupole couplings lay typically 10% from the measured ones, but small ones can be far off, and in four salts with nearly degenerate d orbitals Fe's Mössbauer splittings were mostly 1.6 to 3 times too large."}, "notes": ["The gradients are for atoms at rest. Vzz is the tensor's principal value of largest size. A coupling is the size of eQVzz/h, for the isotope's tabulated quadrupole moment Q (Stone, IAEA, INDC(NDS)-0833, 2021).", "Spin–orbit coupling is left out, which can move the gradients at and beside Sb. In our tests it moved some heavy elements' by next to nothing, and Bi's in Bi₂Se₃ by over half.", "The gradients are those of the magnetic state, whose order, uneven filling of the orbitals or slight distortion can give a site a gradient or an asymmetry that the structure's symmetry forbids. Where it makes a site's atoms differ, the largest is given. An NQR line leaves out the hyperfine field of that order, which would split it.", "The remaining notes are on the crystal's structure and ground state.", "r²SCAN puts the magnetic metals Cr, Fe and Co too low in energy beside many of their compounds, so one that has been made can seem unstable, most of all where that element is among its competing phases.", "r²SCAN can give a metal moments that are too large, or that the real one lacks, and can choose the wrong order."], "caution": "Some of these results are doubtful; see the notes after them.", "structure": {"origin_choice": 2, "cell": {"a": 4.219, "c": 6.126}, "sites": [["Mg", "2c", 0.25, 0.25, 0.2795], ["Co", "2a", 0.75, 0.25, 0], ["Sb", "2c", 0.25, 0.25, 0.7568]], "relaxed_in": "r²SCAN", "starting_structure": "a calculated one from the Alexandria database"}, "values": {"sites": {"Mg": {"Vzz_1e21_V_per_m2": -0.47, "asymmetry": 0.0, "isotope": "25Mg", "quadrupole_coupling_size_MHz": 2.25, "highest_NQR_line_MHz": 0.676}, "Co": {"Vzz_1e21_V_per_m2": -2.46, "asymmetry": 0.0, "isotope": "59Co", "quadrupole_coupling_size_MHz": 25.0, "highest_NQR_line_MHz": 5.36}, "Sb": {"Vzz_1e21_V_per_m2": -10.5, "asymmetry": 0.0, "Vzz_axis": "along c", "isotope": "121Sb", "quadrupole_coupling_size_MHz": 137, "highest_NQR_line_MHz": 41.2}}}, "ground_state": {"method": "r²SCAN", "program": "dft", "energy_above_hull_meV_per_atom": 97, "magnetic_order": "antiferromagnetic"}, "notes_on_the_results": {"notes": ["By Löwdin's projections, Sb's p orbital along the axis of Vzz holds 1.50 electrons, and the two across it 1.38 each on average. These counts move charge from anions to cations, so they compare only between sites with like neighbours, and to about 0.03 electron. In our tests an imbalance of under 0.2 electron followed the gradient poorly.", "At Mg and Co, a coarser mesh of k-points may change the gradient by up to a quarter, or by 0.04 × 10²¹ V/m² where it is small."]}, "run_times": {"this_property": ["r²SCAN single point with electric field gradients, 2 runs (12 atoms, spin-polarised): 22 s (392 k-points) and 31 s (864 k-points) on 16 vCPUs (AMD EPYC).", "r²SCAN single point (12 atoms, 392 k-points, spin-polarised): 25 s on 16 vCPUs (AMD EPYC).", "Together these used 21 vCPU-minutes."]}}